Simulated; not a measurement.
{"material": "amorphous SiO₂/largely crystalline HfO₂ with an oxide layer of 50% Al and 50% Y", "family": "dipole layers between amorphous silica and largely crystalline hafnia", "design": {"dopant": "Y", "codopant": "Al", "share": 50}, "added_cations_1e14_per_cm2": {"Al": 3.63, "Y": 3.63}, "method": "Learned potentials made this structure. NEP89 quenched the two films, and PET-MAD relaxed them, and then, with every mass set to 25 u, melted the middle of the stack at 5000 K, held it at 3200 K for 4.5 ps, cooled it to 1400 K in 9 ps and then to 100 K, and relaxed it. r²SCAN at 500 eV (PAW, Γ point, dipole correction) then relaxed it for up to 12 steps, towards 0.12 eV/Å. Atoms tagged 0 stayed where the potentials put them, and those tagged 2 moved as one body. The undoped stacks' and crystalline oxides' values were calculated beforehand in the DFT code, with the same PAW files. A threshold shift is the vacuum step of a blank, which is the same stack with a layer of HfO₂, less this stack's.", "check_against_measurements": "This method missed its check: for six elements, differences between mean shifts were 0.32 V off, where 0.25 was allowed and predicting no change gives 0.44. That supports a large change's direction, and not its size. The other quantities are unchecked. Measured with Al alone, in other stacks: +40 mV for each 10¹⁴/cm² (Suarez-Segovia et al., IEEE Electron Device Letters), and +0.12 V for 0.56 nm of its oxide (Zheng et al., IEEE Transactions on Electron Devices, 2022). Measured with Y alone, in other stacks: −0.14 V for 0.1 nm of its oxide, and −0.22 V for 0.7 nm (Zheng et al., IEEE Transactions on Electron Devices, 2022).", "limits": "There is no silicon channel, gate metal or fixed charge, and the layer was put at the interface by hand. The potentials have no explicit long-range electrostatics. PET-MAD's energies favour large dipoles more than r²SCAN's do, so it probably exaggerates differences between layers. The slab's free faces can set its gap. The melt's height is fixed by an assumed volume for each oxide, which the added thickness mostly repeats.", "note": "This is one small glass. Its step scatters from glass to glass by 0.6 to 1.2 V, depending on the layer, so only the mean of many is a prediction. A state's shares are as the DFT code divides it among the atoms, and another division would give other shares.", "zero_of_the_shifts": "The blank only adds HfO₂ to HfO₂, which should shift nothing, yet its vacuum step lies 0.26 ± 0.05 V from that of the stack with no layer, for an unknown cause. So the zero of these shifts is unsure by about that much, and those from the blank were mostly more negative than the measured ones. This layer's mean shift is negative from the blank and positive from the stack with no layer, so the calculation doesn't show which way it moves a threshold.", "threshold_shift_of_all_cells_V": {"mean": -0.181, "standard_error": 0.07, "cells": 128, "mean_from_the_stack_with_no_layer": 0.084}, "r2SCAN": {"vacuum_step_hafnia_less_silica_eV": 0.269, "slab_gap_eV": 4.458, "highest_filled_state_shares": {"Si": 0.0, "O": 0.95, "Hf": 0.05, "Al": 0.0, "Y": 0.0}, "lowest_empty_state_shares": {"Si": 0.01, "O": 0.41, "Hf": 0.55, "Al": 0.01, "Y": 0.03}, "threshold_shift_V": -0.666, "largest_force_left_eV_per_angstrom": 0.082, "dopants": {"Al": {"effective_coordination_number": 4.22, "oxygen_bond_angstrom": 1.798, "share_of_its_oxygens_on_Si": 0.47, "share_of_its_oxygens_on_Hf": 0.6}, "Y": {"effective_coordination_number": 5.63, "oxygen_bond_angstrom": 2.284, "share_of_its_oxygens_on_Si": 0.26, "share_of_its_oxygens_on_Hf": 0.79}}, "Si_O_Si_bridges": 42, "oxygens_on_one_Si": 12, "O_O_bonds": 0}, "structure_from_the_learned_potentials": {"cell_angstrom": [10.5, 10.5, 30.0], "elements": "Si O O Si Si Si Si O O Si Si O Si O O O O O O Si O O Si O O O O Si O Si O Si O O O O O O Si O O O Si O Si O Si Si O Si O Si Si O O Si O O O O O O O Si O Si O O O O O O O O O O Hf O O O O O O Hf Hf O Hf Hf Hf Hf O Hf O O Hf Hf Hf O O O O O O Hf Hf O O O O O O O Hf O O Hf O O O O O Hf O Hf O O O O O O O Hf O Hf O Hf Hf O O O Hf O Hf Hf Al O O O O O Al O O Y O Al Y O O Al Y Y O O", "tags": "11100111110010101000110110011010100010101011100001110010100110110111010111121121121111111211121121112122112111212211122121112212122112112111221111111111111111111111", "positions_angstrom": [[9.153, 0.283, 13.407], [4.612, 4.814, 11.041], [3.214, 8.286, 11.198], [3.596, 3.694, 6.733], [5.059, 10.08, 8.553], [9.0, 2.954, 14.03], [2.107, 3.763, 13.976], [10.009, 9.874, 12.421], [1.291, 5.091, 14.464], [1.857, 7.471, 11.433], [6.963, 6.134, 8.321], [6.933, 4.547, 8.611], [9.955, 9.322, 10.9], [4.485, 0.013, 5.343], [7.639, 10.339, 13.72], [4.47, 0.942, 7.857], [2.772, 0.356, 11.799], [0.477, 1.61, 8.0], [4.698, 9.013, 7.406], [1.615, 8.083, 7.192], [4.406, 6.78, 13.208], [10.296, 5.876, 9.416], [4.222, 6.594, 6.686], [1.801, 2.684, 12.808], [8.148, 3.705, 10.832], [10.227, 4.294, 7.342], [6.672, 10.283, 8.72], [3.897, 9.698, 11.52], [5.197, 3.0, 15.8], [5.058, 1.201, 6.34], [1.02, 1.686, 17.634], [3.952, 9.093, 5.942], [10.099, 0.034, 9.85], [4.401, 7.62, 5.406], [2.312, 8.982, 5.983], [0.42, 6.954, 7.12], [6.031, 4.743, 13.413], [8.428, 6.353, 7.618], [4.407, 3.55, 9.898], [5.656, 6.439, 7.429], [0.636, 8.249, 10.735], [4.059, 3.789, 8.281], [3.069, 1.937, 12.006], [3.259, 2.623, 10.552], [7.267, 3.276, 9.539], [4.502, 2.638, 5.889], [7.608, 0.792, 7.821], [0.862, 3.185, 7.817], [8.03, 2.126, 8.692], [7.634, 7.386, 11.054], [1.628, 7.287, 12.998], [0.913, 4.996, 10.19], [9.959, 5.845, 7.859], [2.048, 3.235, 6.717], [8.523, 8.659, 10.63], [10.395, 0.1, 8.254], [6.832, 6.95, 9.708], [1.39, 3.783, 9.244], [3.802, 5.15, 6.085], [4.59, 9.989, 10.081], [4.368, 2.162, 12.896], [8.996, 0.065, 7.392], [0.121, 4.413, 11.461], [4.737, 5.227, 12.622], [0.916, 9.347, 7.993], [9.054, 4.695, 11.727], [5.816, 2.74, 10.017], [4.87, 9.644, 12.856], [6.688, 1.162, 6.505], [2.055, 6.014, 10.694], [2.917, 7.122, 7.601], [6.702, 7.668, 12.288], [0.88, 0.708, 20.181], [1.518, 3.292, 19.982], [6.452, 3.975, 20.222], [6.732, 0.232, 24.657], [8.044, 4.255, 19.124], [3.346, 10.186, 20.469], [8.662, 6.008, 23.017], [9.866, 5.396, 19.77], [1.989, 7.108, 18.007], [9.926, 3.968, 22.276], [3.386, 4.708, 13.509], [9.864, 0.754, 18.642], [10.017, 5.805, 15.425], [6.24, 8.258, 15.238], [2.689, 1.126, 19.094], [5.399, 6.106, 20.062], [0.144, 2.39, 21.302], [5.26, 5.809, 23.526], [9.116, 7.543, 20.895], [5.624, 2.249, 21.481], [3.704, 7.471, 21.157], [3.572, 9.4, 23.485], [6.425, 7.424, 17.143], [10.283, 5.925, 21.742], [7.599, 7.587, 22.311], [7.536, 2.74, 14.672], [8.923, 9.913, 19.903], [3.98, 2.019, 17.79], [6.644, 4.81, 24.501], [2.704, 9.805, 18.047], [0.364, 7.509, 22.781], [5.492, 9.851, 23.466], [2.883, 8.354, 19.508], [6.415, 8.22, 20.692], [7.406, 2.675, 22.567], [6.283, 6.007, 21.841], [1.997, 10.305, 15.346], [3.784, 2.171, 20.59], [1.984, 2.472, 22.402], [8.159, 0.916, 17.62], [2.736, 0.543, 22.229], [6.058, 7.879, 23.637], [2.977, 4.7, 17.075], [6.881, 9.939, 19.83], [2.429, 2.784, 15.273], [6.378, 0.264, 21.85], [4.618, 4.095, 22.504], [5.281, 5.831, 16.323], [3.506, 6.54, 24.029], [2.938, 4.029, 21.436], [6.138, 1.337, 19.522], [0.891, 1.36, 15.687], [8.541, 9.266, 22.928], [9.885, 0.8, 22.372], [7.239, 3.575, 17.424], [8.897, 2.396, 24.606], [4.546, 7.236, 18.379], [1.833, 5.634, 21.994], [4.452, 1.286, 23.053], [1.601, 8.736, 16.462], [8.035, 5.761, 15.549], [8.174, 0.924, 23.487], [7.05, 6.102, 18.765], [10.21, 9.267, 21.653], [8.298, 4.051, 23.702], [9.283, 2.558, 19.665], [10.496, 9.624, 17.518], [3.701, 5.05, 19.837], [2.456, 7.667, 22.784], [1.451, 9.598, 22.533], [6.182, 1.817, 17.493], [6.531, 4.528, 15.358], [3.641, 6.349, 17.026], [6.317, 9.26, 18.079], [9.795, 0.295, 14.926], [0.179, 7.613, 15.583], [2.996, 7.275, 15.618], [8.336, 7.949, 17.165], [5.646, 8.141, 13.548], [10.216, 3.005, 15.089], [9.212, 1.826, 12.883], [7.961, 9.814, 16.03], [8.993, 4.433, 13.342], [2.71, 6.482, 14.061], [9.766, 7.55, 18.702], [10.242, 5.375, 17.274], [8.656, 6.215, 11.519], [3.643, 3.195, 16.535], [5.877, 1.217, 14.014], [1.399, 4.917, 18.593], [0.99, 8.266, 20.162], [6.099, 0.533, 16.015]]}, "structure_after_r2SCAN": {"cell_angstrom": [10.5, 10.5, 30.0], "elements": "Si O O Si Si Si Si O O Si Si O Si O O O O O O Si O O Si O O O O Si O Si O Si O O O O O O Si O O O Si O Si O Si Si O Si O Si Si O O Si O O O O O O O Si O Si O O O O O O O O O O Hf O O O O O O Hf Hf O Hf Hf Hf Hf O Hf O O Hf Hf Hf O O O O O O Hf Hf O O O O O O O Hf O O Hf O O O O O Hf O Hf O O O O O O O Hf O Hf O Hf Hf O O O Hf O Hf Hf Al O O O O O Al O O Y O Al Y O O Al Y Y O O", "tags": "11100111110010101000110110011010100010101011100001110010100110110111010111121121121111111211121121112122112111212211122121112212122112112111221111111111111111111111", "positions_angstrom": [[8.918, -0.039, 13.309], [4.438, 4.546, 11.011], [3.155, 8.047, 11.052], [3.596, 3.694, 6.733], [5.059, 10.08, 8.553], [8.72, 2.61, 13.935], [1.866, 3.388, 13.784], [9.971, 9.668, 12.404], [1.021, 4.706, 14.24], [1.765, 7.332, 11.401], [6.963, 6.134, 8.321], [6.933, 4.547, 8.611], [9.915, 9.197, 10.859], [4.485, 0.013, 5.343], [7.417, 9.943, 13.492], [4.47, 0.942, 7.857], [2.592, 0.073, 11.61], [0.477, 1.61, 8.0], [4.698, 9.013, 7.406], [1.615, 8.083, 7.192], [4.179, 6.432, 13.11], [10.221, 5.822, 9.431], [4.222, 6.594, 6.686], [1.613, 2.411, 12.522], [7.952, 3.612, 10.865], [10.227, 4.294, 7.342], [6.672, 10.283, 8.72], [3.779, 9.467, 11.417], [4.862, 2.396, 15.628], [5.058, 1.201, 6.34], [0.604, 1.074, 17.481], [3.952, 9.093, 5.942], [10.051, -0.055, 9.838], [4.401, 7.62, 5.406], [2.312, 8.982, 5.983], [0.42, 6.954, 7.12], [5.81, 4.367, 13.396], [8.428, 6.353, 7.618], [4.312, 3.354, 9.843], [5.656, 6.439, 7.429], [0.595, 8.134, 10.641], [4.059, 3.789, 8.281], [2.904, 1.656, 11.794], [3.183, 2.312, 10.338], [7.181, 3.238, 9.5], [4.502, 2.638, 5.889], [7.608, 0.792, 7.821], [0.862, 3.185, 7.817], [8.03, 2.126, 8.692], [7.565, 7.273, 11.088], [1.501, 7.159, 12.959], [0.787, 4.897, 10.219], [9.959, 5.845, 7.859], [2.048, 3.235, 6.717], [8.466, 8.539, 10.661], [10.395, 0.1, 8.254], [6.797, 6.894, 9.715], [1.39, 3.783, 9.244], [3.802, 5.15, 6.085], [4.58, 9.864, 10.065], [4.182, 1.86, 12.71], [8.996, 0.065, 7.392], [-0.051, 4.25, 11.424], [4.545, 4.884, 12.601], [0.916, 9.347, 7.993], [8.899, 4.552, 11.744], [5.752, 2.605, 9.891], [4.644, 9.342, 12.811], [6.688, 1.162, 6.505], [1.95, 5.841, 10.764], [2.917, 7.122, 7.601], [6.536, 7.464, 12.253], [0.488, 0.008, 19.991], [1.085, 2.576, 19.814], [6.031, 3.253, 20.067], [6.298, -0.521, 24.479], [7.618, 3.559, 18.997], [2.941, 9.481, 20.29], [8.227, 5.255, 22.839], [9.434, 4.646, 19.6], [1.599, 6.465, 17.83], [9.492, 3.215, 22.098], [3.17, 4.352, 13.436], [9.448, 0.04, 18.488], [9.67, 5.234, 15.291], [5.965, 7.736, 15.131], [2.283, 0.462, 18.916], [4.954, 5.399, 19.889], [-0.29, 1.643, 21.138], [4.825, 5.055, 23.348], [8.69, 6.792, 20.72], [5.196, 1.517, 21.312], [3.265, 6.744, 20.976], [3.138, 8.647, 23.307], [6.007, 6.873, 17.052], [9.844, 5.174, 21.573], [7.164, 6.833, 22.133], [7.249, 2.334, 14.497], [8.509, 9.214, 19.756], [3.549, 1.373, 17.567], [6.21, 4.057, 24.323], [2.303, 9.15, 17.876], [-0.07, 6.756, 22.603], [5.058, 9.098, 23.288], [2.471, 7.681, 19.343], [5.997, 7.491, 20.497], [6.971, 1.922, 22.389], [5.835, 5.274, 21.658], [1.587, 9.815, 15.229], [3.358, 1.455, 20.405], [1.549, 1.718, 22.224], [7.738, 0.209, 17.491], [2.302, -0.21, 22.051], [5.623, 7.126, 23.459], [2.6, 4.089, 16.905], [6.466, 9.233, 19.682], [2.115, 2.311, 15.022], [5.943, -0.489, 21.672], [4.183, 3.342, 22.326], [4.867, 5.281, 16.194], [3.071, 5.787, 23.851], [2.501, 3.279, 21.274], [5.714, 0.633, 19.372], [0.584, 0.938, 15.54], [8.106, 8.513, 22.75], [9.45, 0.047, 22.194], [6.839, 2.868, 17.284], [8.462, 1.642, 24.428], [4.115, 6.587, 18.271], [1.398, 4.881, 21.816], [4.018, 0.533, 22.875], [1.215, 8.202, 16.29], [7.69, 5.211, 15.591], [7.74, 0.171, 23.309], [6.599, 5.393, 18.581], [9.773, 8.515, 21.494], [7.864, 3.298, 23.524], [8.846, 1.837, 19.512], [10.109, 8.94, 17.393], [3.258, 4.324, 19.667], [2.021, 6.914, 22.606], [1.016, 8.845, 22.355], [5.782, 1.108, 17.346], [6.19, 3.995, 15.361], [3.204, 5.763, 16.902], [5.74, 8.695, 17.934], [9.442, -0.053, 14.868], [-0.246, 7.071, 15.411], [2.664, 6.783, 15.523], [7.887, 7.446, 17.156], [5.378, 7.783, 13.462], [9.895, 2.67, 15.04], [9.009, 1.511, 12.786], [7.657, 9.199, 15.824], [8.787, 4.142, 13.323], [2.435, 6.092, 13.932], [9.412, 6.838, 18.515], [9.951, 4.866, 17.139], [8.576, 6.098, 11.597], [3.31, 2.613, 16.351], [5.634, 0.813, 13.852], [1.046, 4.24, 18.469], [0.572, 7.549, 19.989], [5.81, -0.054, 15.774]]}, "run_times": ["melt and quench of 2 cells with the learned potential PET-MAD, 64 runs (164 atoms): 1,967 to 5,320 s each on 4 vCPUs (AMD EPYC, Intel Xeon).", "r²SCAN relaxation, 128 runs (164 atoms): 101 to 835 s each on 16 vCPUs (AMD EPYC, Intel Xeon).", "HSE06 single point, 4 runs (164 atoms): 487 to 615 s each on 16 vCPUs (AMD EPYC)."]}